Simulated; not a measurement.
{"material": "amorphous Sc₂Si₂O₇ on monolayer MoS₂", "family": "amorphous insulators on monolayer channels", "design": {"channel": "MoS2", "host": "Si", "guest": "Sc", "share": 0.5, "nitrogen": 0}, "what": "one periodic stack of amorphous Sc₂Si₂O₇ and monolayer MoS₂, with two interfaces", "formula": "Mo12Sc22H8O81S24Si22", "method": "A stack is periodic, with one perfect trigonal prismatic sheet of 12 formula units between the two faces of a film of the insulator. The film was melted and quenched alone by the learned potential PET-MAD, with every mass set to 25 u, and four hydrogens on each face, which extra anions balance (two H₂O in an oxide). Restraints kept it within 21 Å, the anions apart, and each hydrogen on an anion near its face. That potential, with D3's dispersion, laid the sheet on the film and set the stack's height. Then r²SCAN+rVV10 relaxed its atoms for up to about eight steps at Γ, and r²SCAN at one other k-point lined up the sheet and the film's middle by the potentials at their atoms. The insulator's edges are medians over 6 cells of the glass alone, which PET-MAD quenched and r²SCAN relaxed. They are from PBE0 with 1/ε∞ of exact exchange, in one snapshot of PET-MAD's zero-point and 300 K vibrations. The sheet is cut from the 2H crystal, as r²SCAN+rVV10 relaxes that. Its edges are the free sheet's in HSE06, each moved as spin–orbit coupling moves r²SCAN's. The code is our DFT code, but for the crystal, the spin–orbit shifts and the glass's ε∞, which are VASP's.", "check_against_measurements": {"summary": "This method failed its check, against 20 barriers for holes by photoemission on MoS₂ and WS₂ of one or more layers. A change of insulator was 1.31 eV off (root mean square), where 0.5 was allowed and predicting no change gives 1.28. The values were 1.0 eV off, and the worst, one each of TiO₂ and ZnO, 2.5 eV. Three changes of channel on silica were 0.95 eV off, against 0.57. Six conduction edges by internal photoemission were from 0.4 eV too low to 1.4 eV too high. These figures are from before hydrogen was tethered to the anions in the melt. The channel's gap, which the barrier for electrons subtracts, is unchecked, as are the density, the permittivity and the bonds.", "properties": {}}, "caveats": ["The barriers rest on the dipoles of the film's faces, which the potential and the assumed amount of hydrogen set, and the standard errors leave that out. The potential feels no long-range field, and nothing keeps a film unpolarised. So a stack's barriers are for the film's middle, between faces whose own can differ by 2 eV. An insulator that is grown on a sheet may meet it quite differently, and its screening of the sheet's gap isn't included.", "A stack has a gap if r²SCAN gives it over 0.3 eV at its one k-point. The others are averaged in, and the mean is unsound if they are the majority.", "By our own rule, a cell is partly crystallised if its cations' strongest Bragg peak is over half a perfect crystal's. Glassy ones have 0.15 to 0.4 of it, and some lie between.", "The hybrid's gaps of these glasses can miss those of real films by about 2 eV either way. Silica's is 9.9 eV against a measured 8.9 (Afanas'ev and Stesmans, 2000).", "The quick quench leaves defects in some films, such as molecules of water, or silicon with under four anions."], "against_photoemission": "This very pair wasn't compared. In the check's SiO₂ on monolayer MoS₂, the insulator's conduction edge over the channel's valence edge is 1.41 eV above one group's measured value. In the check's SiO₂ on multilayer MoS₂, the insulator's conduction edge over the channel's valence edge is 0.97 eV above one group's measured value. This design may miss by another amount.", "this_stack": {"electron_barrier_ev": 3.229, "hole_barrier_ev": 2.143, "r2scan_gap_at_one_k_point_ev": 2.129}, "mean_of_all_stacks": {"electron_barrier_ev": 2.617, "hole_barrier_ev": 2.756, "percent_with_a_gap": 100.0}, "partly_crystallised": false, "strongest_bragg_peak_of_the_cations": 0.216, "closest_pair_across_without_hydrogen": {"atoms": "S–O", "angstrom": 3.05}, "hydrogens_on_no_anion": 0, "quench_ps": 14.4, "structure_from_learned_potential": {"lattice_angstrom": [[11.0, 0.0, 0.0], [-5.5, 9.526, 0.0], [0.0, 0.0, 25.434]], "sites_fractional": [["Mo", 0.1587, 0.6627, 0.0649], ["S", 0.8264, 0.331, 0.0042], ["S", 0.8259, 0.3301, 0.1264], ["Mo", 0.3263, 0.9975, 0.0643], ["S", 0.9922, 0.6622, 0.0045], ["S", 0.9932, 0.6639, 0.1265], ["Mo", 0.1589, 0.1639, 0.065], ["S", 0.8244, 0.8307, 0.0048], ["S", 0.8255, 0.8306, 0.1266], ["Mo", 0.3256, 0.4978, 0.0647], ["S", 0.9921, 0.1634, 0.0042], ["S", 0.9927, 0.1638, 0.1262], ["Mo", 0.4929, 0.8306, 0.0644], ["S", 0.1588, 0.4966, 0.0037], ["S", 0.1597, 0.4975, 0.1262], ["Mo", 0.4927, 0.3303, 0.0649], ["S", 0.1587, 0.9976, 0.004], ["S", 0.1601, 0.9975, 0.1258], ["Mo", 0.6588, 0.6638, 0.0654], ["S", 0.3258, 0.3307, 0.0038], ["S", 0.3259, 0.3322, 0.1255], ["Mo", 0.8257, 0.9973, 0.0654], ["S", 0.4932, 0.6635, 0.0036], ["S", 0.4919, 0.6643, 0.126], ["Mo", 0.6594, 0.1639, 0.065], ["S", 0.3253, 0.8299, 0.0034], ["S", 0.3256, 0.8308, 0.1248], ["Mo", 0.8263, 0.4968, 0.0656], ["S", 0.4936, 0.1644, 0.0036], ["S", 0.4924, 0.1634, 0.1258], ["Mo", 0.9922, 0.8299, 0.0653], ["S", 0.6605, 0.4981, 0.0043], ["S", 0.6589, 0.4972, 0.1264], ["Mo", 0.9928, 0.3305, 0.0652], ["S", 0.6605, 0.9982, 0.0038], ["S", 0.6585, 0.9973, 0.1261], ["Sc", 0.8039, 0.897, 0.3623], ["O", 0.6339, 0.2749, 0.6677], ["Si", 0.8364, 0.2391, 0.736], ["Sc", 0.822, 0.5904, 0.5982], ["Sc", 0.4893, 0.0412, 0.7797], ["O", 0.3753, 0.4996, 0.6282], ["O", 0.0328, 0.9153, 0.8102], ["O", 0.0472, 0.2735, 0.2533], ["O", 0.6555, 0.3464, 0.3555], ["O", 0.467, 0.3448, 0.7131], ["O", 0.3906, 0.2269, 0.384], ["O", 0.9749, 0.9967, 0.7117], ["Si", 0.1584, 0.7987, 0.5668], ["O", 0.049, 0.6976, 0.3271], ["O", 0.5859, 0.6583, 0.564], ["O", 0.1673, 0.524, 0.6648], ["O", 0.9373, 0.5411, 0.6435], ["Si", 0.474, 0.6496, 0.4175], ["Si", 0.2066, 0.4154, 0.6367], ["O", 0.6317, 0.9457, 0.5014], ["O", 0.4589, 0.2964, 0.4796], ["Sc", 0.4517, 0.2443, 0.3119], ["O", 0.1862, 0.5414, 0.8104], ["O", 0.098, 0.0804, 0.6217], ["O", 0.2993, 0.8609, 0.5306], ["O", 0.879, 0.0984, 0.3274], ["Si", 0.4144, 0.9683, 0.2977], ["O", 0.0627, 0.0442, 0.278], ["O", 0.0353, 0.1704, 0.8519], ["Si", 0.6395, 0.256, 0.546], ["Sc", 0.7422, 0.8079, 0.5058], ["Sc", 0.9111, 0.0139, 0.789], ["Sc", 0.7772, 0.7892, 0.6911], ["O", 0.1587, 0.5362, 0.5051], ["O", 0.1687, 0.2825, 0.3406], ["Si", 0.9046, 0.8013, 0.8489], ["O", 0.2915, 0.0077, 0.3079], ["O", 0.4106, 0.1626, 0.7948], ["O", 0.8524, 0.5619, 0.4326], ["O", 0.4283, 0.8862, 0.3467], ["O", 0.7231, 0.4517, 0.7492], ["O", 0.3808, 0.4973, 0.3869], ["O", 0.9681, 0.8015, 0.9063], ["O", 0.1236, 0.5175, 0.4001], ["Sc", 0.5915, 0.7797, 0.7878], ["O", 0.7046, 0.2611, 0.4885], ["Si", 0.9426, 0.673, 0.4797], ["O", 0.1611, 0.0989, 0.4677], ["O", 0.131, 0.6719, 0.7279], ["Si", 0.0323, 0.533, 0.6878], ["O", 0.1271, 0.3593, 0.5818], ["Si", 0.4965, 0.6626, 0.6141], ["O", 0.2258, 0.8046, 0.8112], ["O", 0.0022, 0.2622, 0.4898], ["O", 0.6887, 0.1765, 0.7656], ["Sc", 0.4978, 0.9343, 0.559], ["O", 0.8043, 0.1714, 0.6769], ["O", 0.538, 0.0015, 0.6412], ["O", 0.8362, 0.749, 0.3371], ["O", 0.9039, 0.8027, 0.6232], ["O", 0.5934, 0.7911, 0.3877], ["Sc", 0.8024, 0.138, 0.4736], ["Sc", 0.5528, 0.4877, 0.518], ["O", 0.271, 0.5417, 0.2992], ["O", 0.7258, 0.2034, 0.5842], ["O", 0.5582, 0.1252, 0.2922], ["O", 0.4269, 0.4096, 0.2962], ["Sc", 0.076, 0.8912, 0.321], ["Sc", 0.8428, 0.5632, 0.3555], ["O", 0.4167, 0.7498, 0.5993], ["Si", 0.628, 0.406, 0.6951], ["O", 0.5658, 0.6263, 0.4617], ["Si", 0.1824, 0.6184, 0.4498], ["O", 0.7828, 0.6375, 0.5174], ["Si", 0.6719, 0.1602, 0.645], ["O", 0.8599, 0.9813, 0.4435], ["O", 0.3297, 0.1883, 0.2343], ["O", 0.2902, 0.3949, 0.4985], ["O", 0.2286, 0.1121, 0.7187], ["O", 0.732, 0.918, 0.7466], ["O", 0.2867, 0.3195, 0.786], ["O", 0.5361, 0.9145, 0.8308], ["O", 0.8917, 0.9574, 0.5491], ["O", 0.6859, 0.5457, 0.6594], ["O", 0.6649, 0.6539, 0.7596], ["Sc", 0.2971, 0.2911, 0.4326], ["Si", 0.3564, 0.2405, 0.7562], ["Sc", 0.1261, 0.8809, 0.7454], ["O", 0.6912, 0.1223, 0.4031], ["Si", 0.0373, 0.167, 0.3009], ["Sc", 0.5653, 0.2428, 0.4247], ["Si", 0.9983, 0.9417, 0.5871], ["O", 0.6508, 0.401, 0.5647], ["O", 0.3362, 0.9411, 0.725], ["O", 0.3866, 0.873, 0.2452], ["Sc", 0.3599, 0.8207, 0.6716], ["O", 0.8423, 0.6395, 0.8288], ["Si", 0.3146, 0.4382, 0.3247], ["O", 0.1276, 0.9318, 0.5567], ["Sc", 0.5073, 0.9262, 0.416], ["Sc", 0.3161, 0.0551, 0.5019], ["O", 0.9584, 0.8294, 0.4679], ["Si", 0.1096, 0.123, 0.6822], ["Sc", 0.7493, 0.2238, 0.3318], ["O", 0.425, 0.0374, 0.4449], ["O", 0.915, 0.727, 0.7316], ["O", 0.7882, 0.8512, 0.8427], ["O", 0.1978, 0.7953, 0.6271], ["Si", 0.0127, 0.9828, 0.4428], ["O", 0.9461, 0.206, 0.7672], ["Si", 0.2392, 0.6797, 0.7765], ["O", 0.4804, 0.1213, 0.552], ["O", 0.3639, 0.7043, 0.44], ["O", 0.033, 0.9828, 0.3803], ["O", 0.9416, 0.4086, 0.7294], ["Sc", 0.1063, 0.5508, 0.3261], ["O", 0.11, 0.7156, 0.4548], ["O", 0.1539, 0.2878, 0.6802], ["O", 0.5956, 0.7478, 0.6624], ["Si", 0.143, 0.3834, 0.5179], ["O", 0.3931, 0.737, 0.7502], ["O", 0.9016, 0.4149, 0.3208], ["O", 0.008, 0.6683, 0.5437], ["Sc", 0.1297, 0.3405, 0.8032], ["Si", 0.7859, 0.6114, 0.7681], ["H", 0.3889, 0.9163, 0.2121], ["H", 0.231, 0.1257, 0.2451], ["H", 0.3346, 0.2753, 0.2242], ["H", 0.0086, 0.2304, 0.2199], ["H", 0.0903, 0.1489, 0.8755], ["H", 0.1878, 0.7779, 0.8462], ["H", 0.0159, 0.8878, 0.9258], ["H", 0.5963, 0.9626, 0.8602]]}, "structure_after_r2scan": {"lattice_angstrom": [[11.0, 0.0, 0.0], [-5.5, 9.526, 0.0], [0.0, 0.0, 25.434]], "sites_fractional": [["Mo", 0.123, 0.6516, 0.0692], ["S", 0.7912, 0.3197, 0.0079], ["S", 0.7903, 0.318, 0.1308], ["Mo", 0.2913, 0.9863, 0.0688], ["S", 0.9561, 0.6509, 0.0084], ["S", 0.9573, 0.6521, 0.1311], ["Mo", 0.1242, 0.1529, 0.0695], ["S", 0.7901, 0.8184, 0.0082], ["S", 0.7904, 0.8186, 0.131], ["Mo", 0.2907, 0.4864, 0.069], ["S", 0.9572, 0.1521, 0.008], ["S", 0.9569, 0.1521, 0.1305], ["Mo", 0.4577, 0.819, 0.0688], ["S", 0.1235, 0.4856, 0.0076], ["S", 0.1242, 0.4859, 0.1308], ["Mo", 0.4573, 0.3187, 0.0694], ["S", 0.1238, 0.9866, 0.0084], ["S", 0.1248, 0.9859, 0.1307], ["Mo", 0.6236, 0.652, 0.0696], ["S", 0.2907, 0.3191, 0.0078], ["S", 0.2908, 0.3208, 0.1303], ["Mo", 0.7902, 0.985, 0.0694], ["S", 0.458, 0.6524, 0.0076], ["S", 0.4569, 0.6527, 0.1307], ["Mo", 0.6243, 0.152, 0.0688], ["S", 0.2901, 0.8185, 0.0075], ["S", 0.2903, 0.8191, 0.1295], ["Mo", 0.7903, 0.4852, 0.0698], ["S", 0.458, 0.1529, 0.0075], ["S", 0.4584, 0.1517, 0.1303], ["Mo", 0.957, 0.8185, 0.0695], ["S", 0.6242, 0.4856, 0.0082], ["S", 0.6232, 0.485, 0.1311], ["Mo", 0.9575, 0.3193, 0.0693], ["S", 0.6247, 0.9854, 0.0075], ["S", 0.6234, 0.9852, 0.1306], ["Sc", 0.8127, 0.9001, 0.361], ["O", 0.6497, 0.2821, 0.6651], ["Si", 0.844, 0.2406, 0.7344], ["Sc", 0.8334, 0.5945, 0.5965], ["Sc", 0.4956, 0.0432, 0.7785], ["O", 0.3838, 0.5015, 0.6266], ["O", 0.0425, 0.9159, 0.8103], ["O", 0.058, 0.2772, 0.2524], ["O", 0.6655, 0.348, 0.3535], ["O", 0.4793, 0.3467, 0.7102], ["O", 0.4005, 0.229, 0.383], ["O", 0.9879, 0.9993, 0.7108], ["Si", 0.1686, 0.8028, 0.5657], ["O", 0.0565, 0.6997, 0.3252], ["O", 0.5977, 0.6621, 0.5637], ["O", 0.1785, 0.5293, 0.6643], ["O", 0.9472, 0.5447, 0.643], ["Si", 0.4844, 0.6533, 0.4168], ["Si", 0.2153, 0.4193, 0.6357], ["O", 0.6394, 0.9491, 0.4994], ["O", 0.47, 0.3026, 0.4781], ["Sc", 0.4598, 0.2441, 0.311], ["O", 0.198, 0.546, 0.8088], ["O", 0.1077, 0.085, 0.6204], ["O", 0.3095, 0.8653, 0.5295], ["O", 0.8885, 0.1041, 0.3271], ["Si", 0.4186, 0.9653, 0.2989], ["O", 0.0686, 0.0465, 0.2772], ["O", 0.0593, 0.1737, 0.8467], ["Si", 0.6504, 0.2593, 0.5446], ["Sc", 0.7526, 0.81, 0.5042], ["Sc", 0.9214, 0.0155, 0.7876], ["Sc", 0.7859, 0.7905, 0.6895], ["O", 0.1661, 0.5392, 0.504], ["O", 0.1789, 0.286, 0.3398], ["Si", 0.9119, 0.8039, 0.8485], ["O", 0.2977, 0.0088, 0.3064], ["O", 0.4205, 0.1678, 0.7935], ["O", 0.8628, 0.5645, 0.4314], ["O", 0.4268, 0.8827, 0.3488], ["O", 0.7348, 0.4555, 0.7478], ["O", 0.3922, 0.5013, 0.3859], ["O", 0.9683, 0.8055, 0.9075], ["O", 0.1383, 0.5242, 0.3982], ["Sc", 0.6008, 0.7824, 0.7852], ["O", 0.7143, 0.2639, 0.487], ["Si", 0.9539, 0.677, 0.4779], ["O", 0.171, 0.1026, 0.4664], ["O", 0.1384, 0.6749, 0.7276], ["Si", 0.0423, 0.5365, 0.6872], ["O", 0.1345, 0.3631, 0.5809], ["Si", 0.5058, 0.6649, 0.6132], ["O", 0.2396, 0.8105, 0.8101], ["O", 0.0121, 0.265, 0.4882], ["O", 0.6944, 0.1783, 0.7625], ["Sc", 0.508, 0.9381, 0.5576], ["O", 0.8159, 0.1743, 0.6751], ["O", 0.5486, 0.0062, 0.6399], ["O", 0.8455, 0.752, 0.3366], ["O", 0.9144, 0.8071, 0.622], ["O", 0.6032, 0.7946, 0.3868], ["Sc", 0.8114, 0.1407, 0.4721], ["Sc", 0.5636, 0.4914, 0.5172], ["O", 0.2827, 0.5453, 0.2977], ["O", 0.7365, 0.2048, 0.5821], ["O", 0.564, 0.1205, 0.2928], ["O", 0.4362, 0.4114, 0.2954], ["Sc", 0.0823, 0.8926, 0.3199], ["Sc", 0.8521, 0.5644, 0.3538], ["O", 0.4273, 0.7533, 0.598], ["Si", 0.6413, 0.4109, 0.6932], ["O", 0.5765, 0.63, 0.4608], ["Si", 0.1933, 0.6226, 0.4487], ["O", 0.7935, 0.6425, 0.5161], ["Si", 0.6837, 0.164, 0.6432], ["O", 0.8684, 0.9836, 0.4426], ["O", 0.334, 0.1936, 0.2335], ["O", 0.2988, 0.3985, 0.4977], ["O", 0.2397, 0.1182, 0.7177], ["O", 0.7436, 0.9192, 0.7441], ["O", 0.3023, 0.3305, 0.7828], ["O", 0.5488, 0.9188, 0.8284], ["O", 0.9012, 0.9613, 0.5477], ["O", 0.6978, 0.5512, 0.658], ["O", 0.6723, 0.6541, 0.7588], ["Sc", 0.308, 0.296, 0.4317], ["Si", 0.3687, 0.2467, 0.7542], ["Sc", 0.1344, 0.8855, 0.744], ["O", 0.6996, 0.1239, 0.4019], ["Si", 0.0467, 0.1713, 0.3006], ["Sc", 0.5767, 0.2474, 0.4234], ["Si", 0.0079, 0.946, 0.5858], ["O", 0.6631, 0.405, 0.563], ["O", 0.3435, 0.9446, 0.7235], ["O", 0.3897, 0.8651, 0.2475], ["Sc", 0.3708, 0.8255, 0.67], ["O", 0.851, 0.6427, 0.8282], ["Si", 0.3248, 0.4416, 0.3239], ["O", 0.1371, 0.9354, 0.5557], ["Sc", 0.5165, 0.9291, 0.4167], ["Sc", 0.3261, 0.0591, 0.501], ["O", 0.9689, 0.8334, 0.4664], ["Si", 0.1202, 0.1273, 0.681], ["Sc", 0.7596, 0.2253, 0.3309], ["O", 0.4369, 0.0433, 0.4448], ["O", 0.9238, 0.7308, 0.731], ["O", 0.7961, 0.8543, 0.8408], ["O", 0.2075, 0.7993, 0.626], ["Si", 0.0221, 0.9868, 0.4416], ["O", 0.9497, 0.205, 0.767], ["Si", 0.2495, 0.6844, 0.7751], ["O", 0.491, 0.1261, 0.5509], ["O", 0.3753, 0.707, 0.4406], ["O", 0.0416, 0.9874, 0.3791], ["O", 0.9533, 0.4103, 0.7286], ["Sc", 0.1178, 0.5562, 0.3242], ["O", 0.1214, 0.7205, 0.4533], ["O", 0.1614, 0.2916, 0.6796], ["O", 0.6014, 0.7478, 0.6626], ["Si", 0.1515, 0.3868, 0.5169], ["O", 0.4025, 0.7425, 0.748], ["O", 0.9136, 0.4174, 0.3207], ["O", 0.0186, 0.6727, 0.5422], ["Sc", 0.1403, 0.345, 0.798], ["Si", 0.7951, 0.6145, 0.7675], ["H", 0.3643, 0.8936, 0.2156], ["H", 0.2358, 0.1297, 0.2447], ["H", 0.3407, 0.2845, 0.2296], ["H", 0.0131, 0.2301, 0.2202], ["H", 0.1253, 0.1538, 0.864], ["H", 0.2033, 0.7854, 0.8454], ["H", 0.0157, 0.8936, 0.926], ["H", 0.6102, 0.9661, 0.8576]]}, "definitions": "The barrier for holes is the channel's valence edge less the insulator's, and that for electrons is the insulator's conduction edge less the channel's. By our own rule, the glass's valence edge passes over one filled level for every 20 anions, which in oxides usually puts it 0.2 to 0.7 eV under the highest, and with nitrogen can put it further. Its conduction edge passes over up to as many empty levels that are spread over fewer than ten atoms.", "run_times": ["r²SCAN and HSE06 on the channel in our DFT code, 2 runs (3 to 12 atoms): 8 to 30 s each on 16 vCPUs (AMD EPYC, Intel Xeon).", "melt, quench and vibrations of the glass with PET-MAD, 6 runs (110 atoms): 1,724 to 2,504 s each on 4 vCPUs (AMD EPYC).", "r²SCAN relaxation of the glass in our DFT code, 6 runs (110 atoms): 144 to 370 s each on 16 vCPUs (AMD EPYC, Intel Xeon).", "levels of the glass in our DFT code, once with HSE06 and twice with dielectric-dependent PBE0, 6 runs (110 atoms): 204 to 1,012 s each on 16 vCPUs (AMD EPYC).", "melt and quench of the film with PET-MAD, 16 runs (133 atoms): 1,835 to 2,863 s each on 4 vCPUs (AMD EPYC).", "relaxation of the sheet on the film with PET-MAD and D3, 16 runs (169 atoms): 465 to 629 s each on 4 vCPUs (AMD EPYC).", "r²SCAN+rVV10 relaxation of the stack in our DFT code, 16 runs (169 atoms): 57 to 307 s each on 16 vCPUs (AMD EPYC, Intel Xeon)."]}